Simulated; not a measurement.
{"formula": "Ba2YbTaO6", "space_group": "Fm-3m", "property": "the electronic and static permittivities, Born charges and optical vibrations at Γ", "method": {"name": "the dielectric response, starting from the crystal as relaxed in r²SCAN+D4", "program": "our DFT code", "run_in": "PBEsol+U", "as_run": ["Perturbation theory here doesn't take r²SCAN+D4 with spin, so the crystal was relaxed again in PBEsol+U, with a U of 5.4 eV on Yb. Its cell is then 1.0% smaller, and its gap on the k-mesh is 2.05 eV."], "in_general": "Perturbation theory gives the electronic permittivity and Born charges, without dispersion corrections. Where it can't take the ground state's functional, the crystal is relaxed in another. Harmonic vibrations give the ions' part. Against measurements, r²SCAN's electronic permittivity was typically 5% off (HSE06's 2%), at worst 31% high or 66% low, and the top frequency 3%. Across 120 crystals, r²SCAN's static permittivity was typically 4% off below 20, and 21% above. Our DFT code gives the electrons' response and force constants. A repeat uses VASP. Our own scripts take slopes where VASP gives only forces or Berry phases, impose symmetry and sum rules, find the modes, and apply Gonze and Lee's formulas.", "caveats": ["In our tests on other crystals, without a U, PBEsol's electronic permittivity was typically 10% above measurement, and more at narrow gaps."]}, "notes": ["Our DFT code calculated the response to a field and the vibrations at Γ by perturbation theory in PBEsol+U, for the relaxed crystal, in its magnetic order and averaged over that order's domains."], "caution": "Some of these results are doubtful; see the notes after them.", "values": {"electronic_permittivity": 4.8, "static_permittivity": null, "refractive_index": 2.19, "birefringence": 0, "lowest_optical_vibration_at_Γ_in_cm⁻¹": -79, "highest_vibration_at_Γ_without_the_longitudinal_shift_in_cm⁻¹": 822, "highest_vibration_at_Γ_with_the_longitudinal_shift_in_cm⁻¹": 822}, "structure": {"cell": {"a": 8.384}, "sites": [["Ba", "8c", 0.25, 0.25, 0.25], ["Yb", "4a", 0, 0, 0], ["Ta", "4b", 0.5, 0.5, 0.5], ["O", "24e", 0.2624, 0, 0]], "relaxed_in": "r²SCAN+D4", "starting_structure": "a measured one from the Crystallography Open Database"}, "notes_on_the_results": {"notes": ["Perturbation theory here doesn't take r²SCAN+D4 with spin, so the crystal was relaxed again in PBEsol+U, with a U of 5.4 eV on Yb. Its cell is then 1.0% smaller, and its gap on the k-mesh is 2.05 eV. In our tests on other crystals, without a U, PBEsol's electronic permittivity was typically 10% above measurement, and more at narrow gaps.", "Electronic permittivity ε∞, with the ions held: 4.80. Well below the gap and above the vibrations, the mean gives a refractive index of 2.190.", "Born charges in e, as means over directions: Ba +2.79, Yb +4.66, Ta +6.76, O −2.83 (principal values −4.57, −1.96 and −1.96).", "The static permittivity is too unsure to count as a result. A vibration at Γ is imaginary, at 79i cm⁻¹, so in PBEsol+U the crystal would distort, unless zero-point motion or heat holds it. The ions' response holds only at a minimum. Moving the atoms along the vibration at 79i cm⁻¹ would lower the space group to I4/m, R-3 or C2/m, or further, depending on how its components are combined. As calculated, the static permittivity would be 50.3.", "Optical vibrations at Γ, without the longitudinal shift, in cm⁻¹: 79i (×3), 87* (×3), 93 (×3), 169* (×3), 179 (×3), 236* (×3), 368 (×3), 542* (×3), 584 (×2), 822. Those marked * are infrared-active. The lowest one's kinetic energy is 100% O, and the highest one's 100% O. With the field that a long polar wave brings, the polar vibrations reach 693 cm⁻¹ at most, so the highest frequency is still the 822 of one that isn't polar."], "on_the_method": {"caveats": ["The static permittivity is too unsure to count as a result. A vibration at Γ is imaginary, at 79i cm⁻¹, so in PBEsol+U the crystal would distort, unless zero-point motion or heat holds it."]}}, "run_times": {"this_calculation": ["Our DFT code, PBEsol+U single point, 5 runs (10 atoms, spin-polarised): from 8 s (50 k-points, light settings) to 39 s (4×4×4 k-mesh) on 4 vCPUs, summing to 82 s.", "Our DFT code, PBEsol+U search for the lowest filling of the orbitals, 2 runs (10 atoms, 16 k-points, spin-polarised, light settings): 4 to 21 s each on 4 vCPUs (Intel Xeon).", "Our DFT code, PBEsol+U relaxation (10 atoms, 4×4×4 k-mesh, spin-polarised, 8 steps): 56 s on 4 vCPUs (Intel Xeon).", "Our DFT code, PBEsol+U relaxation (10 atoms, 7×7×7 k-mesh, spin-polarised, 2 steps): 13 s on 16 vCPUs (AMD EPYC).", "Our DFT code, PBEsol+U single point with band energies, 2 runs (10 atoms, 7×7×7 k-mesh, spin-polarised): 48 s (bands at 24 k-points) and 62 s (bands at 61 k-points) on 4 vCPUs (Intel Xeon).", "Our DFT code, PBEsol+U DFPT Γ-point phonons, permittivity and Born charges with their ground state (10 atoms, 5×5×5 k-mesh, 6×6×6 k-mesh for the field's response in a reduced basis, spin-polarised): 2.2 min on 16 vCPUs (AMD EPYC).", "Together these used 57 vCPU-minutes."]}}